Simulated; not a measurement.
{"property": "binding of a point defect to a dislocation", "host": "GaAs", "host_structure": "zinc-blende", "dislocation": "30° Shockley partial", "burgers_vector": "1/6⟨112⟩, 2.31 Å long", "line": "⟨110⟩", "glide_plane": "{111}", "core": "As core", "form": "glide set, with its core atoms paired along the line", "defect": "C in place of As", "series": ["Substitutes for As, and its vacancy, at the 30° Shockley partial (As core) in GaAs, by defect", "C in place of As at the dislocations of GaAs, by dislocation"], "definition": "The defect's energy in the perfect crystal less that at its best place found at the core, each over the same cell without it, so that a positive value means attraction. The defect is defined by the atoms added and removed, and may take any shape. The main value has the Fermi level at the middle of each method's own gap, and on each side the charge that HSE06 makes stable there, among those found. The cores' own bands keep their filling.", "cell": "A periodic cell of 576 atoms, 16.0 Å long along the line, has two straight dislocations of opposite sign, joined by a ribbon of intrinsic stacking fault. Each lies 19 Å from the nearest other, and the cell was strained to cancel its mean stress, except along the line. The two cores are chemically unlike, and can carry opposite charges, which shifts each one's electrostatic potential. One dislocation takes the defect.", "method": "Plane-wave PAW DFT in our DFT code, at 0 K, with no vibrations or spin–orbit coupling. Every run has a cutoff of 330 eV (the middle of its fade, and below the program's default for many elements), with our DFT code's larger frozen core for As, and Gaussian smearing of 0.01 eV. r²SCAN relaxed the structures, at its own lattice. The values in HSE06 and a dielectric-dependent r²SCAN hybrid (8.6% exact exchange, which is 1/ε∞ in r²SCAN) are single points on those. Each supercell's energy follows our DFT code's search for lower electronic states, magnetic ones included. The reference is a perfect supercell of 576 atoms with the same length along the line. Forces are under 0.02 eV/Å, at the k-point (¼, ¼, ¼). Charged cells have Kumagai and Oba's correction, with r²SCAN's static permittivity (a mean of 13.7), and the two cells are aligned by the potential at the atoms farthest from the cores. A charge counts only where our own test finds its carriers bound to the defect, and not spread through the cell or along a core. A carrier that only a hybrid's own relaxation would trap is missed.", "search": "At the core the learned potential PET-MAD made 62 relaxations, from unlike sites and from random leaps. At each charge of the main search another learned potential relaxed 42 starts. DFT relaxed 22 structures: the lowest of those and some sites picked for their strain or bonding, and at other charges its own lowest and some with a bond opened. The perfect crystal was searched likewise, with 3 in DFT.", "known_errors": "This kind of calculation missed its small check against measurements. In Si, r²SCAN binds neutral O 44% and neutral B 90% more strongly than measured, and neutral Au 53% more weakly, though measurements average over sites. A weaker check of sites, mostly against images of nitride alloys, passed with 9 of 10: in eight cases in GaN, AlN and diamond (four from one experiment) r²SCAN puts the solute on the observed side of the core, as its size alone would, and in GaN it picks the dislocation that gathers more Al, but not the one that gathers more Mg. Binding energies in other hosts, and the charge levels, are unchecked. In 15 repeats, a cell with 1.8 times the atoms changed r²SCAN's binding by 0.025 eV (3%) on average, and by up to 0.08 eV (20%) for a charged dopant in GaAs. In 5, a longer line changed it by 0.016 eV (1%) on average. In 29 random cases, two searches from different seeds, one twice as wide and neither with exchanges of atoms, gave main values within 0.05 eV in 25. For a vacancy and an interstitial in SiC they differed by 0.6 and 0.7 eV (19 and 66%). In 6 cases the energy at some charge differed by over 0.1 eV, so the other charges and the levels are less sure. On 67 bindings in 14 semiconductors, r²SCAN in VASP differed by 0.024 eV (2%) on average, and at most by 0.18 eV (43%), for Cu in InP. That leaves out five in which VASP ended in another spin state, and those in which it gave no value. In 58 tests of r²SCAN, PBEsol and RPBE on small cells, these settings gave forces within 0.5% of those at 600 eV with the default cores.", "doubts": ["A charged defect's binding here includes the electrostatic potential of a charged line, which depends on the distance to the other core, and in a real crystal on its screening."], "charge": {"at_the_core": -1, "in_the_perfect_crystal": -1}, "binding_energy_eV": {"r²SCAN": 0.54, "HSE06": 0.55, "dielectric-dependent r²SCAN hybrid": 0.56}, "agreement": "All find attraction. They span 0.02 eV, or 4% of their mean size.", "by_charge": {"+1": {"r²SCAN at the core": "leaves holes in a band", "r²SCAN in the perfect crystal": "leaves holes in a band"}, "0": {"r²SCAN at the core": "leaves holes in a band", "r²SCAN in the perfect crystal": "leaves holes in a band"}, "−1": {"r²SCAN at the core": "4 Ga at 2.00–2.03 Å, 0.0 μB", "r²SCAN in the perfect crystal": "4 Ga at 2.04 Å, 0.0 μB", "binding_eV": {"r²SCAN": 0.54, "HSE06": 0.55}}, "−2": {"r²SCAN at the core": "4 Ga at 2.00–2.03 Å, 1.0 μB, but not stable while the clean core is neutral, so the core itself may hold these carriers", "r²SCAN in the perfect crystal": "not calculated"}, "−3": {"r²SCAN at the core": "4 Ga at 2.00–2.03 Å, 0.0 μB, but not stable while the clean core is neutral, so the core itself may hold these carriers", "r²SCAN in the perfect crystal": "not calculated"}}, "charge_levels": {"about": "Transitions between the charges that count, in eV above the perfect crystal's valence edge, so with no shallow, hydrogen-like ones. HSE06 has only the charges that r²SCAN makes stable in or near its gap, at the core or in the crystal. The core's are given only within the window in which the clean core stays neutral, as judged by the clean array's bands and by opening a bond to trap two carriers.", "r²SCAN": {"crystal's_gap": 0.96, "in_the_perfect_crystal": "none found", "window": [0.1, 0.65], "at_the_core": "none found", "binding_eV_with_the_Fermi_level_at_the_window's_ends": [0.54, 0.54]}, "HSE06": {"crystal's_gap": 1.36, "in_the_perfect_crystal": "none found", "window": [0.12, 0.93], "at_the_core": "none found", "binding_eV_with_the_Fermi_level_at_the_window's_ends": [0.55, 0.55]}}, "by_place": {"about": "r²SCAN's binding at each unlike place that it relaxed, with the charge −1 there and in the perfect crystal.", "columns": ["x from the core's middle (Å)", "y", "the clean site's volume (% over the crystal's)", "nearest atoms", "binding (eV)"], "rows": [[1.0, -4.2, -4.8, "4 Ga at 2.00–2.03 Å", 0.54], [3.2, -0.8, -4.0, "4 Ga at 2.01–2.05 Å", 0.38], [-2.5, -4.2, -2.6, "4 Ga at 2.01–2.05 Å", 0.35], [-3.6, -0.8, -3.7, "4 Ga at 2.00–2.05 Å", 0.33], [9.7, 9.0, 0.1, "4 Ga at 2.04–2.05 Å", 0.01, "between the dislocations"], [-0.2, -1.0, 4.6, "3 Ga + 1 As at 2.02–2.11 Å", -0.04], [-2.0, 2.4, 6.4, "4 Ga at 2.06–2.07 Å", -0.25]]}, "structures_in_r²SCAN": {"about": "Of the main states. Atoms are given in Å from the guest, with z along the line, and at the core y normal to {111}. The crystal's nearest neighbours are 2.45 Å apart. A Löwdin charge depends on its basis, and suits only a comparison of the two places.", "clean_core": {"period_ang": 8.02, "in_8.02_ang_of_line": {"rings_of_3_4_5_or_7_atoms": {"5": 3}, "atoms_without_their_four_usual_neighbours": {"As bonded to 1 As and 3 Ga": 2}}, "shortest_and_longest_bonds_ang": {"Ga–As": [2.4, 2.56], "As–As": [2.53, 2.53]}, "least_and_greatest_bond_angle_deg": [91, 124]}, "at_the_core": {"ang_from_the_core's_middle": 4.4, "side": "the extra half-plane's (compressed)", "clean_site's_Voronoi_volume_percent_over_the_crystal's": -4.8, "clean_site's_neighbours": {"Ga": 4}, "electron's_potential_energy_at_the_clean_site_over_the_far_atoms'_eV": -0.02, "nearest_atoms": "4 Ga at 2.00–2.03 Å", "ang_off_its_site": 0.04, "host_atoms_that_moved_over_0.3_bonds": 0, "Lowdin_charge_e": -0.77, "moment_added_to_the_cell_muB": 0.0, "charge_correction_eV": 0.04, "atoms": ["C 0.00 0.00 0.00", "Ga 0.00 -2.00 0.01", "Ga -1.03 0.71 -1.57", "Ga 1.87 0.77 -0.14", "Ga -0.97 0.70 1.64", "As -1.12 3.17 1.29", "As -1.20 3.18 -1.22", "As 3.30 0.16 1.80", "As 1.09 -3.05 1.97", "As 1.10 -3.05 -1.98", "As -2.26 -3.07 0.13", "As -3.42 0.09 -1.74", "As -0.10 0.20 -3.90", "As 3.30 0.16 -2.12", "As -0.11 0.20 3.95", "As 2.19 3.29 -0.32", "As -3.36 0.11 2.16"]}, "in_the_perfect_crystal": {"nearest_atoms": "4 Ga at 2.04 Å", "ang_off_its_site": 0.0, "host_atoms_that_moved_over_0.3_bonds": 0, "Lowdin_charge_e": -0.75, "moment_added_to_the_cell_muB": 0.0, "charge_correction_eV": 0.04, "atoms": ["C 0.00 0.00 0.00", "Ga 1.92 0.68 0.00", "Ga 0.00 -2.04 0.00", "Ga -0.96 0.68 1.67", "Ga -0.96 0.68 -1.67", "As 1.12 -3.19 1.94", "As 1.12 -3.19 -1.95", "As -2.24 -3.19 0.00", "As 3.38 0.01 1.94", "As -3.37 0.01 1.96", "As -1.13 3.18 1.96", "As 3.38 0.01 -1.94", "As 2.26 3.18 0.00", "As -3.37 0.01 -1.96", "As -1.13 3.18 -1.96", "As -0.01 0.01 3.91", "As -0.01 0.01 -3.92"]}}, "run_times": ["r²SCAN relaxation of the host alone in the dipole's cell, with a search for lower electronic states, in our DFT code (576 atoms): 48 s on one H200.", "a search of a defect's sites and shapes, with the learned potential PET-MAD, 2 runs (576 atoms): 131 to 220 s each on 16 vCPUs (AMD EPYC).", "r²SCAN relaxation of the defect in the dipole's cell, with a search for lower electronic states, in our DFT code, 5 runs (576 atoms): 48 to 104 s each on one H100.", "r²SCAN relaxation of the defect in the dipole's cell, with a search for lower electronic states, in our DFT code, 17 runs (576 atoms): 42 to 108 s each on one H200.", "relaxations with a learned potential, and not DFT, 8 runs (576 atoms): 4 to 12 s each on one shared H100.", "r²SCAN relaxation of the host after the guest has left, in the dipole's cell, with a search for lower electronic states, in our DFT code (576 atoms): 54 s on one H200.", "HSE06 single point of the defect in the dipole's cell, with a search for lower electronic states, in our DFT code, 2 runs (576 atoms): 86 to 89 s each on one H200.", "HSE06 single point of the host alone in the dipole's cell, with a search for lower electronic states, in our DFT code (576 atoms): 93 s on one H100.", "r²SCAN relaxation of carriers that the clean core traps, in the dipole's cell, with a search for lower electronic states, in our DFT code (576 atoms): 52 s on one H200.", "r²SCAN relaxation of carriers that the clean core traps, in the dipole's cell, with a search for lower electronic states, in our DFT code (576 atoms): 54 s on one H100.", "HSE06 single point of carriers that the clean core traps, in the dipole's cell, with a search for lower electronic states, in our DFT code (576 atoms): 89 s on one H200.", "dielectric-dependent r²SCAN hybrid single point of the defect in the dipole's cell, with a search for lower electronic states, in our DFT code (576 atoms): 112 s on one H200.", "dielectric-dependent r²SCAN hybrid single point of the host alone in the dipole's cell, with a search for lower electronic states, in our DFT code (576 atoms): 113 s on one H200.", "r²SCAN relaxation of the host alone in the perfect supercell, with a search for lower electronic states, in our DFT code (576 atoms): 41 s on one H100.", "r²SCAN relaxation of the defect in the perfect supercell, with a search for lower electronic states, in our DFT code, 3 runs (576 atoms): 49 to 56 s each on one H200.", "HSE06 single point of the defect in the perfect supercell, with a search for lower electronic states, in our DFT code (576 atoms): 93 s on one H200.", "HSE06 single point of the host alone in the perfect supercell, with a search for lower electronic states, in our DFT code (576 atoms): 87 s on one H200.", "dielectric-dependent r²SCAN hybrid single point of the defect in the perfect supercell, with a search for lower electronic states, in our DFT code (576 atoms): 117 s on one H200.", "dielectric-dependent r²SCAN hybrid single point of the host alone in the perfect supercell, with a search for lower electronic states, in our DFT code (576 atoms): 114 s on one H200."]}